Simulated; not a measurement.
{"formula": "NaH3Se2O6", "space_group": "P2_1/c", "property": "relaxed structure and ground state", "method": {"name": "PBE+D3", "program": "dft", "in_general": "The crystal is relaxed with density functional theory in a plane-wave PAW code, using PBE+D3, with spin. That is PBE, a GGA functional, with the D3(BJ) correction for dispersion forces. DFT starts from a learned potential's guess (PET-MAD or PET-OMat) where that lies near the starting structure, and from the starting structure too where the guess goes far. A few collinear magnetic orders are tried wherever a moment survives, and the relaxation keeps the starting symmetry unless such an order lowers it. All this is at 0 K, for perfectly ordered crystals, without zero-point energy, spin–orbit coupling or a Hubbard U.", "caveats": ["In the real crystal, each H lies in one of two places at random. Here a third of them lie midway between those places, and the rest in one of them."]}, "values": {"volume_Å3_per_atom": 11.88, "density_g_per_cm3": 3.26, "formation_energy_eV_per_atom": -1.078, "band_gap_eV": 4.18, "least_direct_gap_eV": 4.36, "magnetic_order": "none"}, "structure": {"cell": {"a": 5.77, "b": 4.831, "c": 11.628, "beta": 118.36}, "sites": [["Na", "2a", 0, 0, 0], ["H", "2b", 0.5, 0, 0], ["H", "4e", 0.2724, 0.0386, 0.6685], ["Se", "4e", 0.3275, 0.6124, 0.8317], ["O", "4e", 0.1368, 0.7068, 0.1946], ["O", "4e", 0.3391, 0.6858, 0.4577], ["O", "4e", 0.3496, 0.2099, 0.6455]], "relaxed_in": "PBE+D3", "starting_structure": "a calculated one from the Materials Cloud three-dimensional crystals database, as copied in the data set Massive Atomic Diversity", "before_relaxation": {"space_group": "P2_1/c", "cell": {"a": 5.742, "b": 4.739, "c": 11.572, "beta": 118.09}, "sites": [["Na", "2a", 0, 0, 0], ["H", "2b", 0.5, 0, 0], ["H", "4e", 0.2693, 0.029, 0.672], ["Se", "4e", 0.331, 0.6072, 0.8315], ["O", "4e", 0.1386, 0.7033, 0.1956], ["O", "4e", 0.3416, 0.6914, 0.4582], ["O", "4e", 0.3522, 0.2077, 0.6484]]}}, "notes_on_the_results": {"notes": ["Relaxed NaH₃Se₂O₆: space group P2_1/c, 24 atoms in the primitive cell, 11.88 Å³ per atom, 3.26 g/cm³", "Neighbours: Na has 6 O (2 at 2.38, 2 at 2.41 and 2 at 2.46 Å) [NaO₆ octahedron, angles 82 to 98°]. H1 has 2 O at 1.21 Å (180° apart). H2 has 1 O at 1.03 Å, and faces 1 O at 1.53 Å (O–H···O 176°). Se has 3 O (1 at 1.69, 1 at 1.73 and 1 at 1.81 Å) [SeO₃ trigonal pyramid]. O1 has 1 H at 1.53 Å on another atom, 1 Se at 1.69 Å and 1 Na at 2.46 Å. O2 has 1 H at 1.21 Å, 1 Se at 1.73 Å and 1 Na at 2.41 Å. O3 has 1 H at 1.03 Å, 1 Se at 1.81 Å and 1 Na at 2.38 Å.", "Formation energy: −1.078 eV per atom, from bcc Na (space group Im-3m), H₂ molecules, trigonal Se (space group P3_121) and O₂ molecules.", "Magnetism: no moments survive from a start with parallel spins.", "Band gap (PBE+D3): 4.18 eV, indirect, from Γ to a point near k = (0.5, 0.17, 0). The least direct gap is 4.36 eV, at a point near k = (0.5, 0.2, 0). Here k is in the reciprocal axes of the conventional cell."]}, "run_times": {"this_calculation": ["The learned potential PET-MAD, first guess at the structure, which DFT may not use (24 atoms): 14 s on 4 vCPUs (AMD EPYC).", "PBE+D3 single point, 2 runs (24 atoms): 14 s (36 k-points, spin-polarised) and 15 s (128 k-points) on 4 vCPUs (AMD EPYC).", "PBE+D3 relaxation (24 atoms, 36 k-points, 9 steps): 8 s on 16 vCPUs (AMD EPYC).", "PBE+D3 single point with band energies (24 atoms, 36 k-points, bands at 92 k-points): 8 s on 16 vCPUs (AMD EPYC).", "PBE+D3 single point with band energies, 2 runs (24 atoms, 36 k-points): 8 s (bands at 9 k-points) and 13 s (bands at 43 k-points) on 4 vCPUs (AMD EPYC).", "s-dftd3, D3 dispersion energies at several volumes (24 atoms): 2 s on 4 vCPUs (AMD EPYC).", "Together these used 8.7 vCPU-minutes."]}}